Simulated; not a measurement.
{"formula": "RbCrCl3", "space_group": "P-1", "property": "effective masses", "method": {"name": "r²SCAN+U+rVV10 without spin–orbit coupling or phonons, as the bare bands' conductivity masses, averaged over each edge's carriers at 300 K", "program": "The DFT code and BoltzTraP2 26.3.1"}, "notes": ["A carrier's mass is the harmonic mean over directions.", "The distance to the next band is the least at one k-point, among the states within 0.1 eV of the edge.", "The moments are held in their order, which a real crystal may have lost at 300 K. Another order, even of nearly the same energy, can halve or double a heavy mass.", "Values are capped at 50 mₑ. A heavier mass is only rough, and the interpolation's noise can make it far too light.", "These masses can depend strongly on the U, and with the same U two codes differed by a quarter in one of our tests. Real carriers in such a crystal may hop as small polarons, which are left out.", "The remaining notes are on the crystal's structure and ground state.", "In our tests on five chlorides and bromides, the gap in r²SCAN with a U was up to 1.5 eV too narrow.", "r²SCAN+U+rVV10 can choose the wrong magnetic order, or give one to a crystal that really has none.", "With a U, an order of the d orbitals can distort a crystal far more than it really does."], "caution": "Some of these results are doubtful; see the notes after them.", "structure": {"cell": {"a": 6.209, "b": 6.907, "c": 6.92, "alpha": 61.02, "beta": 89.94, "gamma": 87.79}, "sites": [["Rb", "2i", 0.246, 0.6665, 0.6636], ["Cr", "1a", 0, 0, 0], ["Cr", "1d", 0.5, 0, 0], ["Cl", "2i", 0.1975, 0.165, 0.6652], ["Cl", "2i", 0.2419, 0.1585, 0.1563], ["Cl", "2i", 0.3103, 0.6648, 0.1636]], "relaxed_in": "r²SCAN+U+rVV10 (U = 1 eV on Cr)", "starting_structure": "a calculated one from the Materials Project"}, "values": {"electron_mass_mₑ": 10, "electron_masses_by_direction_mₑ": {"at 18° from b": 5.9, "at 24° from [11−1]": 10, "at 13° from [1−11]": "over 50"}, "electron_density_of_states_mass_mₑ": 11, "effective_density_of_conduction_states_at_300_K_per_cm3": 9e+20, "distance_to_the_next_conduction_band_of_its_spin_eV": 0.02, "hole_mass_mₑ": 28, "hole_masses_by_direction_mₑ": {"at 10° from [01−1]": 13, "at 13° from a": "over 50", "at 10° from [011]": "over 50"}, "hole_density_of_states_mass_mₑ": 16, "effective_density_of_valence_states_at_300_K_per_cm3": 1.6e+21, "distance_to_the_next_valence_band_of_its_spin_eV": 0.01}, "ground_state": {"method": "r²SCAN+U+rVV10", "program": "dft", "energy_above_hull_meV_per_atom": 0, "magnetic_order": "antiferromagnetic"}, "notes_on_the_results": {"notes": ["Electrons: 5.88 mₑ at 18° from b, 9.98 at 24° from [11−1] and 51 at 13° from [1−11], with a harmonic mean of 10.3. Their density-of-states mass, with all bands and valleys, is 10.9 mₑ. At the edge's own wavevector, the next band of its spin lies 0.16 eV higher. Among the states within 0.1 eV of the edge, that vertical distance falls to about 0.02 eV.", "Holes: 13.4 mₑ at 10° from [01−1], 58 at 13° from a and 72 at 10° from [011], with a harmonic mean of 28.3. Their density-of-states mass, with all bands and valleys, is 15.6 mₑ. At the edge's own wavevector, the next band of its spin lies 0.05 eV lower. Among the states within 0.1 eV of the edge, that vertical distance falls to about 0.01 eV.", "The gap of these bands, 1.64 eV, is well under HSE06's, 3.32, but HSE06 can overstate the gaps of such compounds, so either may be the nearer.", "The magnetic cell is twice as large as the crystal's primitive cell. That folds the bands, so the next band can be the same one, brought from another wavevector.", "The remaining notes are on the crystal's structure and ground state.", "The crystal's relaxation began in space group C2/m with 10 atoms in the primitive cell, and didn't keep that symmetry."], "on_the_method": {"known_error": "We have no test on magnets or on bands as narrow as its electrons' and holes', whose masses depend strongly on the functional and the U, and whose real carriers often hop as small polarons."}}, "run_times": {"this_property": ["r²SCAN+U+rVV10 single point with band energies, 6 runs (20 atoms, 72 k-points, spin-polarised): from 23 s (bands at 2 k-points) to 2.6 min (bands at 320 k-points) on 16 vCPUs (AMD EPYC), summing to 8.0 min.", "BoltzTraP2, band interpolation and Boltzmann transport (20 atoms, 8 bands, 393 irreducible k-points): 4 s on 4 vCPUs (Intel Xeon).", "Together these used 2.1 vCPU-hours."]}}